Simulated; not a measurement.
{"formula": "Pd5AlSi", "space_group": "P4/mmm", "property": "electron–phonon coupling and superconductivity", "method": {"name": "Harmonic phonons and their coupling to the electrons by linear response in r²SCAN, without spin–orbit coupling, and then the isotropic Eliashberg equations, with an assumed μ* of 0.13, the conventional value (arXiv:cond-mat/9604124), which we take at the phonons' root mean square energy", "program": "dft", "known_error": "In our tests on 39 superconductors it gave 0.3 to 5.5 times the measured transition temperature, and typically 1.3 times, on 20 its λ was typically 1.5 times the value inferred from experiment, and a few metals that hardly superconduct, or don't, got transitions of up to 12 K."}, "notes": ["The mesh of phonons stands for a supercell 13 Å wide. The electrons' smearing of 0.4 eV, with which the phonons were calculated, can hide a weak charge-density wave. For the sums over the Fermi surface, the phonons and their coupling were interpolated onto a much denser mesh.", "A transition temperature of zero means that none was found down to 0.1 K."], "values": {"electron_phonon_coupling_lambda": 0.27, "lambda_by_the_element_that_moves": {"Pd": 0.22, "Al": 0.03, "Si": 0.02}, "three_lowest_branches_share_of_lambda_percent": 49, "most_strongly_coupled_share_of_the_zone_that_gives_half_of_lambda_percent": 35, "superconducting_temperature_K": 0.0, "superconducting_temperature_at_other_mu_star_K": {"0.10": 0, "0.16": 0}, "superconducting_temperature_anisotropic_K": 0.0, "sommerfeld_coefficient_with_phonon_enhancement_mJ_per_K2_per_mol_of_formula_units": 5.4, "states_of_both_spins_at_fermi_level_per_eV_per_atom": 0.25, "plasma_energy_eV": 5.2, "root_mean_square_fermi_speed_1e6_m_per_s": 0.78, "coupling_weighted_logarithmic_mean_phonon_energy_meV": 11, "coupling_weighted_root_mean_square_phonon_energy_meV": 18, "lambda_times_mean_square_phonon_energy_meV2": 87, "phonon_energy_below_which_half_of_lambda_lies_meV": 10, "highest_phonon_energy_meV": 43}, "structure": {"cell": {"a": 3.926, "c": 6.729}, "sites": [["Pd", "1a", 0, 0, 0], ["Pd", "4i", 0, 0.5, 0.2866], ["Al", "1c", 0.5, 0.5, 0], ["Si", "1b", 0, 0, 0.5]], "relaxed_in": "r²SCAN", "starting_structure": "a calculated one from the Alexandria database"}, "ground_state": {"method": "r²SCAN", "program": "dft", "energy_above_hull_meV_per_atom": 22, "magnetic_order": "none"}, "notes_on_the_results": {"notes": ["With an eighth of the points on the mesh for the Fermi surface, λ comes out within 1%. The full mesh's density of states is within 3% of the converged one. There were 2 runs, in which the phonons' mesh, the k-points and the Fermi surface's mesh stood for supercells of the following widths. At 12, 35 and 94 Å, the softest phonons depended much on their interpolation, and λ was 0.28. The run at 13, 27 and 108 Å gave this result. At q = (0.5, 0, 0), q = (0.5, 0, 0.5) and q = (0.5, 0.5, 0) in the reciprocal axes of the cell that is given, where a distortion would double the primitive cell, the phonons are merely interpolated, so an instability there could be missed. Plainly interpolated, some phonons would be imaginary, and only their correction on a finer mesh of k-points makes them real, so λ is rougher than usual."]}, "run_times": {"this_property": ["r²SCAN single point, 2 runs (7 atoms): 3 s (96 k-points) and 7 s (810 k-points) on 4 vCPUs (Intel Xeon).", "r²SCAN relaxation (7 atoms, 384 k-points, 6 steps): 10 s on 4 vCPUs (Intel Xeon).", "r²SCAN relaxation (7 atoms, 810 k-points, 6 steps): 9 s on 16 vCPUs (Intel Xeon).", "r²SCAN DFPT electron–phonon coupling with its ground state, Boltzmann resistivity and Eliashberg equations (7 atoms, 486 k-points, 18-point q-mesh, 9,216-point fine k- and q-mesh): 6.0 min on 60 vCPUs (Intel Xeon).", "r²SCAN DFPT electron–phonon coupling with its ground state, Boltzmann resistivity and Eliashberg equations (7 atoms, 144 k-points, 18-point q-mesh, 9,216-point fine k- and q-mesh): 22 min on 16 vCPUs (Intel Xeon).", "Together these used 12 vCPU-hours."]}}